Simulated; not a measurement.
{"formula": "Ca2InNbO6", "space_group": "P2_1/c", "property": "the electronic and static permittivities, Born charges and optical vibrations at Γ", "method": {"name": "the dielectric response, starting from the crystal as relaxed in r²SCANh", "program": "our DFT code", "run_in": "r²SCANh", "by_quantity": ["birefringence: r²SCANh, of the electrons alone, at long wavelengths; in size", "refractive index: r²SCANh, of the electrons alone, at long wavelengths"], "in_general": "Perturbation theory gives the electronic permittivity and, except in most magnets, the Born charges. Where it can't take the ground state's functional, another stands in. Harmonic vibrations give the ions' part. Against measurements, r²SCAN's electronic permittivity was typically 5% off (HSE06's 2%), at worst 31% high or 66% low, and the top frequency 3%. Across 120 crystals, r²SCAN's static permittivity was typically 4% off below 20, and 21% above. Our DFT code gives the electrons' response and force constants. A repeat uses VASP. Our own scripts take slopes where runs give only forces or Berry phases, impose symmetry and sum rules, find the modes, and apply Gonze and Lee's formulas.", "caveats": ["Our DFT code calculated the response to a field and the vibrations at Γ by perturbation theory in r²SCANh, for the relaxed crystal. The force constants come from a coarser k-mesh than usual, and are corrected by the change that r²SCAN shows between the two. The field's k-mesh was a little too coarse. So the response is corrected by two thirds of the change that r²SCAN shows from that mesh to a converged one, since HSE06's electronic permittivity changed by about that share in our tests."]}, "values": {"electronic_permittivity": 4.17, "static_permittivity": 25.9, "refractive_index": 2.041, "birefringence": 0.023, "lowest_optical_vibration_at_Γ_in_cm⁻¹": 98, "highest_vibration_at_Γ_without_the_longitudinal_shift_in_cm⁻¹": 791, "highest_vibration_at_Γ_with_the_longitudinal_shift_in_cm⁻¹": 791}, "structure": {"cell": {"a": 5.501, "b": 5.705, "c": 9.637, "beta": 124.96}, "sites": [["Ca", "4e", 0.2617, -0.0548, 0.7474], ["In", "2a", 0, 0, 0], ["Nb", "2d", 0.5, 0, 0.5], ["O", "4e", 0.156, -0.0401, 0.261], ["O", "4e", 0.2596, 0.19, 0.5512], ["O", "4e", 0.3733, 0.7126, 0.5592]], "relaxed_in": "r²SCANh", "starting_structure": "a measured one from the Crystallography Open Database"}, "notes_on_the_results": {"notes": ["Our DFT code calculated the response to a field and the vibrations at Γ by perturbation theory in r²SCANh, for the relaxed crystal. The force constants come from a coarser k-mesh than usual, and are corrected by the change that r²SCAN shows between the two. The field's k-mesh was a little too coarse. So the response is corrected by two thirds of the change that r²SCAN shows from that mesh to a converged one, since HSE06's electronic permittivity changed by about that share in our tests. Uncorrected, its mean is 4.12.", "Electronic permittivity ε∞, with the ions held: 4.20 along b, and from 4.11 to 4.19 in the plane of a and c, with a mean of 4.17. Well below the gap and above the vibrations, the mean gives a refractive index of 2.041, and the birefringence is 0.023.", "Born charges in e, as means over directions: Ca +2.41, In +3.93, Nb +6.70, O1 −2.58 (principal values −4.06, −1.99 and −1.68), O2 −2.57 (principal values −4.05, −1.88 and −1.76), O3 −2.59 (principal values −4.19, −1.82 and −1.76).", "Static permittivity, with the ions free and the cell held: 22.3 along b, and from 22.1 to 33.5 in the plane of a and c, with a mean of 25.9. Of the 21.8 that the ions add to the mean, 3.41 comes from the vibration at 106 cm⁻¹ (kinetic energy 38% O, 37% In and 18% Nb), 2.87 from that at 204 cm⁻¹ (51% O, 36% In and 12% Nb) and 2.26 from that at 148 cm⁻¹ (37% Ca, 34% In and 24% O). The polar vibrations' mean frequency, weighted by what each adds and taken over inverse squares, is 174 cm⁻¹.", "Optical vibrations at Γ, without the longitudinal shift, run from 98 to 791 cm⁻¹, and number 57. The lowest one's kinetic energy is 30% Nb, 28% O, 27% In and 14% Ca, and the highest one's 100% O. With the field that a long polar wave brings, the polar vibrations reach 750 cm⁻¹ at most, so the highest frequency is still the 791 of one that isn't polar."]}, "run_times": {"this_calculation": ["Our DFT code, r²SCANh DFPT Γ-point phonons with their ground state (20 atoms, 18 k-points): 21 min on 16 vCPUs (AMD EPYC).", "Our DFT code, r²SCAN DFPT Γ-point phonons with their ground state, 2 runs (20 atoms): 3.6 min (18 k-points) and 11 min (36 k-points) on 16 vCPUs (Intel Xeon).", "Our DFT code, r²SCANh single point (20 atoms, 12 k-points): 19 s on 16 vCPUs (AMD EPYC).", "Our DFT code, r²SCANh DFPT permittivity and Born charges with their ground state (20 atoms, 12 k-points): 2.2 min on 16 vCPUs (AMD EPYC).", "Our DFT code, r²SCAN DFPT permittivity and Born charges with their ground state, 2 runs (20 atoms): 30 s (12 k-points) and 94 s (36 k-points, 144-point k-mesh for the field's response in a reduced basis) on 16 vCPUs (AMD EPYC).", "Together these used 11 vCPU-hours."]}}